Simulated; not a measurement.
{"formula": "CsYHgSe3", "space_group": "Cmcm", "property": "effective masses", "method": {"name": "r²SCAN+rVV10 without spin–orbit coupling or phonons, as the bare bands' conductivity masses, averaged over each edge's carriers at 300 K", "program": "The DFT code and BoltzTraP2 26.3.1", "known_error": "In our tests against HSE06 with spin–orbit coupling, r²SCAN's mean masses were 8% off for the electrons of 12 semiconductors and 13% off for the holes of nine, which were mostly too light."}, "notes": ["A carrier's mass is the harmonic mean over directions.", "The distance to the next band is the least at one k-point, among the states within 0.1 eV of the edge.", "Spin–orbit coupling on its heavy atoms can change the masses markedly.", "The remaining notes are on the crystal's structure and ground state.", "The gap in r²SCAN+rVV10 is typically 20 to 30% too narrow, by our tests."], "values": {"electron_mass_mₑ": 0.3, "electron_masses_by_direction_mₑ": {"along c": 0.24, "along a": 0.25, "along b": 0.49}, "electron_density_of_states_mass_mₑ": 0.29, "effective_density_of_conduction_states_at_300_K_per_cm3": 4e+18, "conduction_bottom_at": "Γ", "distance_to_the_next_conduction_band_eV": 0.73, "hole_mass_mₑ": 0.69, "hole_masses_by_direction_mₑ": {"along a": 0.29, "along c": 1.3, "along b": 4.6}, "hole_density_of_states_mass_mₑ": 1.1, "effective_density_of_valence_states_at_300_K_per_cm3": 2.7e+19, "valence_top_at": "Γ", "distance_to_the_next_valence_band_eV": 0.06}, "structure": {"cell": {"a": 4.237, "b": 15.836, "c": 11.044}, "sites": [["Cs", "4c", 0, 0.2563, 0.25], ["Y", "4a", 0, 0, 0], ["Hg", "4c", 0, 0.549, 0.25], ["Se", "4c", 0, 0.9401, 0.25], ["Se", "8f", 0, 0.3777, 0.5401]], "relaxed_in": "r²SCAN+rVV10", "starting_structure": "a measured one from the Crystallography Open Database"}, "ground_state": {"method": "r²SCAN+rVV10", "program": "dft", "energy_above_hull_meV_per_atom": 0, "magnetic_order": "none"}, "run_times": {"this_property": ["r²SCAN+rVV10 single point with band energies, 6 runs (12 atoms, 24 k-points): from 7 s (bands at 34 k-points) to 24 s (bands at 239 k-points) on 16 vCPUs (AMD EPYC), summing to 1.8 min.", "BoltzTraP2, band interpolation and Boltzmann transport (12 atoms, 5 bands, 615 irreducible k-points): 13 s on 4 vCPUs (AMD EPYC).", "Together these used 30 vCPU-minutes."]}}